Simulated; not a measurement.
{"series": "The ions of CoBr(CO)ₙ, in the gas", "what_changes": "the number of CO ligands, n", "about": "These values are gathered from the members' own records, and the series may have further members that aren't given here. A pair of members is compared in the methods that have both. The methods disagree on it if two put it in opposite orders, each by more than any stated margin, and it's otherwise too close to tell if one is within that margin. Signs are counted likewise. A percentage is null where the mean size is within the margin. Agreement between methods doesn't show that they're right.", "quantities": [{"quantity": "the vertical ionisation energy, in eV", "methods_and_checks": ["Single points in PySCF, in a triple-zeta basis with diffuse functions (quadruple zeta for CCSD(T)), on ωB97X-D3(BJ) structures, with a shared spin–orbit shift and, unless the value is vertical, zero-point energy. A member may never have been made. The check that follows covers only the members that are marked as within it. On 24 measured vertical ionisation energies of transition metals' compounds (d⁰ and d¹⁰ halides and oxides, metallocenes and two carbonyls), ωB97M-V is off by a mean of 0.22 eV (2.3%), which passes the limit of 5% that was set beforehand, as do its trends."], "members": [{"member": "CoBr", "note": "The lowest state of CoBr⁺ at the neutral's structure differs from the neutral's by more than one electron's orbital, so a spectrum's first strong band may be another's. In the reference determinant of B2GP-PLYP-D3(BJ), CoBr is a mixture of spins (⟨S²⟩ is 2.90, against 2.00 for a pure triplet), which makes B2GP-PLYP-D3(BJ) less sure. Its own record has more doubts.", "ωB97M-V": 8.67, "PBE0-D3(BJ)": 8.48, "r²SCAN-D4": 8.56, "B2GP-PLYP-D3(BJ)": 8.11, "CCSD(T)": 8.56}, {"member": "CoBr(CO)", "ωB97M-V": 9.04, "PBE0-D3(BJ)": 8.98, "r²SCAN-D4": 9.06, "B2GP-PLYP-D3(BJ)": 9.61, "CCSD(T)": 9.12}, {"member": "CoBr(CO)2", "ωB97M-V": 8.87, "PBE0-D3(BJ)": 8.88, "r²SCAN-D4": 9.0, "B2GP-PLYP-D3(BJ)": 9.38, "CCSD(T)": 8.92}, {"member": "CoBr(CO)3", "note": "The methods disagree on the spin of CoBr(CO)3: the singlet is lower in B2GP-PLYP-D3(BJ), by up to 0.13 eV. The relaxed CoBr(CO)3 is taken as the triplet in every method.", "ωB97M-V": 8.82, "PBE0-D3(BJ)": 8.85, "r²SCAN-D4": 9.05, "B2GP-PLYP-D3(BJ)": 9.48, "CCSD(T)": 8.9}], "agreement": {"margin": 0.05, "all methods": {"on_each_member's_sign": {"agree": 4, "disagree": 0}, "on_each_pair's_order": {"agree": 4, "disagree": 0, "too_close_to_tell": 2}}, "PBE0-D3(BJ) against ωB97M-V": {"on_each_member's_sign": {"agree": 4, "disagree": 0}, "on_each_pair's_order": {"agree": 5, "disagree": 0, "too_close_to_tell": 1}, "mean_difference": -0.0525, "mean_absolute_difference_as_percent_of_the_mean_size": 0.8, "mean_absolute_difference_in_changes_between_members_as_percent_of_their_mean_size": 62.9}, "r²SCAN-D4 against ωB97M-V": {"on_each_member's_sign": {"agree": 4, "disagree": 0}, "on_each_pair's_order": {"agree": 4, "disagree": 0, "too_close_to_tell": 2}, "mean_difference": 0.0675, "mean_absolute_difference_as_percent_of_the_mean_size": 1.4, "mean_absolute_difference_in_changes_between_members_as_percent_of_their_mean_size": 97.4}, "B2GP-PLYP-D3(BJ) against ωB97M-V": {"on_each_member's_sign": {"agree": 4, "disagree": 0}, "on_each_pair's_order": {"agree": 5, "disagree": 0, "too_close_to_tell": 1}, "mean_difference": 0.295, "mean_absolute_difference_as_percent_of_the_mean_size": 6.5, "mean_absolute_difference_in_changes_between_members_as_percent_of_their_mean_size": 320.7}, "CCSD(T) against ωB97M-V": {"on_each_member's_sign": {"agree": 4, "disagree": 0}, "on_each_pair's_order": {"agree": 5, "disagree": 0, "too_close_to_tell": 1}, "mean_difference": 0.025, "mean_absolute_difference_as_percent_of_the_mean_size": 0.9, "mean_absolute_difference_in_changes_between_members_as_percent_of_their_mean_size": 51.7}}}, {"quantity": "the adiabatic ionisation energy, in eV", "methods_and_checks": ["Single points in PySCF, in a triple-zeta basis with diffuse functions (quadruple zeta for CCSD(T)), on ωB97X-D3(BJ) structures, with a shared spin–orbit shift and, unless the value is vertical, zero-point energy. A member may never have been made. Each ion has the lowest form that any start reached. Other isomers weren't searched for, and may lie lower. The check that follows covers only the members that are marked as within it. On 23 measured adiabatic ionisation energies of transition metals' compounds (small oxides, carbonyls, Cp compounds and three monofluorides), ωB97M-V is off by a mean of 0.22 eV (2.9%), which passes the limit of 5% that was set beforehand, as do its trends."], "members": [{"member": "CoBr", "note": "In the reference determinant of B2GP-PLYP-D3(BJ), CoBr is a mixture of spins (⟨S²⟩ is 2.90, against 2.00 for a pure triplet), which makes B2GP-PLYP-D3(BJ) less sure. In B2GP-PLYP-D3(BJ), CoBr slid away from the electronic state that it started in. Its own record has more doubts.", "ωB97M-V": 8.64, "PBE0-D3(BJ)": 8.46, "r²SCAN-D4": 8.48, "B2GP-PLYP-D3(BJ)": 8.09, "CCSD(T)": 8.53}, {"member": "CoBr(CO)", "ωB97M-V": 8.68, "PBE0-D3(BJ)": 8.74, "r²SCAN-D4": 9.02, "B2GP-PLYP-D3(BJ)": 9.2, "CCSD(T)": 8.79}, {"member": "CoBr(CO)2", "ωB97M-V": 8.44, "PBE0-D3(BJ)": 8.58, "r²SCAN-D4": 8.99, "B2GP-PLYP-D3(BJ)": 8.99, "CCSD(T)": 8.63}, {"member": "CoBr(CO)3", "note": "The methods disagree on the spin of CoBr(CO)3: the singlet is lower in B2GP-PLYP-D3(BJ), by up to 0.13 eV. The relaxed CoBr(CO)3 is taken as the triplet in every method. The methods disagree on the spin of CoBr(CO)3⁺: the quartet is lower in ωB97M-V, by up to 0.08 eV. The relaxed CoBr(CO)3⁺ is taken as the doublet in every method.", "ωB97M-V": 8.39, "PBE0-D3(BJ)": 8.48, "r²SCAN-D4": 8.68, "B2GP-PLYP-D3(BJ)": 8.93, "CCSD(T)": 8.55}], "agreement": {"margin": 0.05, "all methods": {"on_each_member's_sign": {"agree": 4, "disagree": 0}, "on_each_pair's_order": {"agree": 1, "disagree": 2, "too_close_to_tell": 3}}, "PBE0-D3(BJ) against ωB97M-V": {"on_each_member's_sign": {"agree": 4, "disagree": 0}, "on_each_pair's_order": {"agree": 2, "disagree": 1, "too_close_to_tell": 3}, "mean_difference": 0.0275, "mean_absolute_difference_as_percent_of_the_mean_size": 1.4, "mean_absolute_difference_in_changes_between_members_as_percent_of_their_mean_size": 92.5}, "r²SCAN-D4 against ωB97M-V": {"on_each_member's_sign": {"agree": 4, "disagree": 0}, "on_each_pair's_order": {"agree": 1, "disagree": 2, "too_close_to_tell": 3}, "mean_difference": 0.255, "mean_absolute_difference_as_percent_of_the_mean_size": 3.9, "mean_absolute_difference_in_changes_between_members_as_percent_of_their_mean_size": 203.7}, "B2GP-PLYP-D3(BJ) against ωB97M-V": {"on_each_member's_sign": {"agree": 4, "disagree": 0}, "on_each_pair's_order": {"agree": 2, "disagree": 2, "too_close_to_tell": 2}, "mean_difference": 0.265, "mean_absolute_difference_as_percent_of_the_mean_size": 6.3, "mean_absolute_difference_in_changes_between_members_as_percent_of_their_mean_size": 310.3}, "CCSD(T) against ωB97M-V": {"on_each_member's_sign": {"agree": 4, "disagree": 0}, "on_each_pair's_order": {"agree": 2, "disagree": 1, "too_close_to_tell": 3}, "mean_difference": 0.0875, "mean_absolute_difference_as_percent_of_the_mean_size": 1.7, "mean_absolute_difference_in_changes_between_members_as_percent_of_their_mean_size": 88.8}}}, {"quantity": "the adiabatic electron affinity, in eV", "methods_and_checks": ["Single points in PySCF, in a triple-zeta basis with diffuse functions (quadruple zeta for CCSD(T)), on ωB97X-D3(BJ) structures, with a shared spin–orbit shift and, unless the value is vertical, zero-point energy. A member may never have been made. Each ion has the lowest form that any start reached. Other isomers weren't searched for, and may lie lower. The check that follows covers only the members that are marked as within it. On 36 measured adiabatic electron affinities of transition metals' compounds (mostly oxides and carbonyls, with only two halides), ωB97M-V is off by a mean of 0.20 eV (9.8%), which passes the limit of 12% that was set beforehand, as do its trends."], "members": [{"member": "CoBr", "note": "The methods disagree on the spin of CoBr⁻: the doublet is lower in B2GP-PLYP-D3(BJ), by up to 0.02 eV. The relaxed CoBr⁻ is taken as the quartet in every method. In the reference determinant of B2GP-PLYP-D3(BJ), CoBr is a mixture of spins (⟨S²⟩ is 2.90, against 2.00 for a pure triplet), which makes B2GP-PLYP-D3(BJ) less sure. Its own record has more doubts.", "ωB97M-V": 1.37, "PBE0-D3(BJ)": 1.48, "r²SCAN-D4": 1.6, "B2GP-PLYP-D3(BJ)": 1.77, "CCSD(T)": 1.51}, {"member": "CoBr(CO)", "note": "ωB97M-V is 0.37 eV from CCSD(T) for this value, so the main value is unsure. In ωB97M-V, CoBr(CO)⁻ is a mixture of spins (⟨S²⟩ is 0.94, against 0.75 for a pure doublet), and no energy is corrected for that.", "ωB97M-V": 1.67, "PBE0-D3(BJ)": 1.69, "r²SCAN-D4": 2.03, "B2GP-PLYP-D3(BJ)": 1.29, "CCSD(T)": 2.04}, {"member": "CoBr(CO)2", "note": "ωB97M-V is 0.51 eV from CCSD(T) for this value, so the main value is unsure. In ωB97M-V, CoBr(CO)2⁻ is a mixture of spins (⟨S²⟩ is 1.01, against 0.75 for a pure doublet), and no energy is corrected for that.", "ωB97M-V": 1.57, "PBE0-D3(BJ)": 1.79, "r²SCAN-D4": 2.24, "B2GP-PLYP-D3(BJ)": 1.46, "CCSD(T)": 2.09}, {"member": "CoBr(CO)3", "note": "The methods disagree on the spin of CoBr(CO)3: the singlet is lower in B2GP-PLYP-D3(BJ), by up to 0.13 eV. The relaxed CoBr(CO)3 is taken as the triplet in every method. ωB97M-V is 0.47 eV from CCSD(T) for this value, so the main value is unsure. Its own record has more doubts.", "ωB97M-V": 1.77, "PBE0-D3(BJ)": 2.02, "r²SCAN-D4": 2.48, "B2GP-PLYP-D3(BJ)": 1.7, "CCSD(T)": 2.24}], "agreement": {"margin": 0.05, "all methods": {"on_each_member's_sign": {"agree": 4, "disagree": 0}, "on_each_pair's_order": {"agree": 2, "disagree": 4}}, "PBE0-D3(BJ) against ωB97M-V": {"on_each_member's_sign": {"agree": 4, "disagree": 0}, "on_each_pair's_order": {"agree": 5, "disagree": 1}, "mean_difference": 0.15, "mean_absolute_difference_as_percent_of_the_mean_size": 9.4, "mean_absolute_difference_in_changes_between_members_as_percent_of_their_mean_size": 61.5}, "r²SCAN-D4 against ωB97M-V": {"on_each_member's_sign": {"agree": 4, "disagree": 0}, "on_each_pair's_order": {"agree": 5, "disagree": 1}, "mean_difference": 0.492, "mean_absolute_difference_as_percent_of_the_mean_size": 30.9, "mean_absolute_difference_in_changes_between_members_as_percent_of_their_mean_size": 134.6}, "B2GP-PLYP-D3(BJ) against ωB97M-V": {"on_each_member's_sign": {"agree": 4, "disagree": 0}, "on_each_pair's_order": {"agree": 2, "disagree": 4}, "mean_difference": -0.04, "mean_absolute_difference_as_percent_of_the_mean_size": 15.0, "mean_absolute_difference_in_changes_between_members_as_percent_of_their_mean_size": 183.1}, "CCSD(T) against ωB97M-V": {"on_each_member's_sign": {"agree": 4, "disagree": 0}, "on_each_pair's_order": {"agree": 5, "disagree": 0, "too_close_to_tell": 1}, "mean_difference": 0.375, "mean_absolute_difference_as_percent_of_the_mean_size": 23.5, "mean_absolute_difference_in_changes_between_members_as_percent_of_their_mean_size": 95.4}}}, {"quantity": "the peak of the total cross section for ionisation by electrons, in Å²", "methods_and_checks": ["The binary-encounter-Bethe (BEB) model, on PySCF's Hartree–Fock orbitals with its threshold moved to DFT's ionisation energy, or on G₀W₀'s levels from ωB97X-D3(BJ). Both have core potentials beyond Ne. On 1 measured peak cross section of a transition metal's compound, BEB on Hartree–Fock's levels is off by 0.30 Å² (2.0%), but that is too few to judge."], "members": [{"member": "CoBr", "note": "Hartree–Fock settled in another electronic state than DFT's, so the sum on its levels is rougher than usual. In the reference determinant of B2GP-PLYP-D3(BJ), CoBr is a mixture of spins (⟨S²⟩ is 2.90, against 2.00 for a pure triplet), which makes B2GP-PLYP-D3(BJ) less sure. Its own record has more doubts.", "BEB on Hartree–Fock's levels": 7.52, "BEB on G₀W₀'s levels": 8.19}, {"member": "CoBr(CO)", "BEB on Hartree–Fock's levels": 9.7, "BEB on G₀W₀'s levels": 10.8}, {"member": "CoBr(CO)2", "BEB on Hartree–Fock's levels": 11.7, "BEB on G₀W₀'s levels": 13.5}, {"member": "CoBr(CO)3", "note": "The methods disagree on the spin of CoBr(CO)3: the singlet is lower in B2GP-PLYP-D3(BJ), by up to 0.13 eV. The relaxed CoBr(CO)3 is taken as the triplet in every method.", "BEB on Hartree–Fock's levels": 13.7, "BEB on G₀W₀'s levels": 16.3}], "agreement": {"BEB on G₀W₀'s levels against BEB on Hartree–Fock's levels": {"on_each_member's_sign": {"agree": 4, "disagree": 0}, "on_each_pair's_order": {"agree": 6, "disagree": 0}, "mean_difference": 1.54, "mean_absolute_difference_as_percent_of_the_mean_size": 14.5, "mean_absolute_difference_in_changes_between_members_as_percent_of_their_mean_size": 31.6}}}, {"quantity": "the mean static electronic polarisability, in Å³", "methods_and_checks": ["ωB97M-V without its VV10 term, in PySCF, with all electrons in x2c-TZVPPall and diffuse functions. The polarisability is the electronic part alone, from the dipole in small static fields. The check that follows covers only the members that are marked as within it. On 16 measured polarisabilities (of hydrides, halides, three metallocenes and OsO4), ωB97M-V is off by a mean of 0.31 Å³ (3.6%), which passes the limit of 6% that was set beforehand, as do its trends."], "members": [{"member": "CoBr", "note": "In the reference determinant of B2GP-PLYP-D3(BJ), CoBr is a mixture of spins (⟨S²⟩ is 2.90, against 2.00 for a pure triplet), which makes B2GP-PLYP-D3(BJ) less sure. In B2GP-PLYP-D3(BJ), CoBr slid away from the electronic state that it started in.", "ωB97M-V": 8.1}, {"member": "CoBr(CO)", "ωB97M-V": 10.1}, {"member": "CoBr(CO)2", "ωB97M-V": 12.1}, {"member": "CoBr(CO)3", "note": "The methods disagree on the spin of CoBr(CO)3: the singlet is lower in B2GP-PLYP-D3(BJ), by up to 0.13 eV. The relaxed CoBr(CO)3 is taken as the triplet in every method.", "ωB97M-V": 14.2}]}]}